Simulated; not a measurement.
{"formula": "C8H6Br2CdN4", "space_group": "Cmcm", "property": "effective masses", "method": {"name": "r²SCAN+rVV10 without spin–orbit coupling or phonons, as the bare bands' conductivity masses, averaged over each edge's carriers at 300 K", "program": "The DFT code and BoltzTraP2 26.3.1"}, "notes": ["The layers lie in the ac plane.", "A carrier's mass is the harmonic mean over directions.", "The distance to the next band is the least at one k-point, among the states within 0.1 eV of the edge.", "Values are capped at 50 mₑ. A heavier mass is only rough, and the interpolation's noise can make it far too light.", "Coordinates of k are in the reciprocal axes of the conventional cell.", "The remaining notes are on the crystal's structure and ground state.", "The gap in r²SCAN+rVV10 is typically 20 to 30% too narrow, by our tests."], "caution": "Some of these results are doubtful; see the notes after them.", "structure": {"cell": {"a": 11.702, "b": 11.861, "c": 7.804}, "sites": [["Cd", "4c", 0, 0.0101, 0.25], ["C", "8g", 0.0629, 0.4904, 0.25], ["C", "8g", 0.1264, 0.3916, 0.25], ["C", "8g", 0.1266, 0.5909, 0.25], ["C", "8g", 0.2446, 0.4008, 0.25], ["N", "8g", 0.2017, 0.9996, 0.25], ["N", "8g", 0.2398, 0.5955, 0.25], ["H", "8g", 0.0855, 0.6727, 0.25], ["H", "8g", 0.0886, 0.3084, 0.25], ["H", "8g", 0.2014, 0.8269, 0.25], ["Br", "8f", 0, 0.1651, 0.5079]], "relaxed_in": "r²SCAN+rVV10", "starting_structure": "a measured one from the Crystallography Open Database"}, "values": {"electron_mass_mₑ": 6.1, "electron_masses_by_direction_mₑ": {"along c": 2.2, "along b": 36, "along a": "over 50"}, "electron_mass_within_layers_mₑ": 4.3, "electron_density_of_states_mass_mₑ": 8.0, "effective_density_of_conduction_states_at_300_K_per_cm3": 5.7e+20, "conduction_bottom_at": "zone-boundary point k = (0, 1, 0)", "distance_to_the_next_conduction_band_eV": 0.25, "hole_mass_mₑ": 1.6, "hole_masses_by_direction_mₑ": {"along c": 0.57, "along b": 23, "along a": 30}, "hole_mass_within_layers_mₑ": 1.1, "hole_density_of_states_mass_mₑ": 3.7, "effective_density_of_valence_states_at_300_K_per_cm3": 1.8e+20, "valence_top_at": "zone-boundary point k = (0, 1, 0)", "distance_to_the_next_valence_band_eV": 0.08}, "ground_state": {"method": "r²SCAN+rVV10", "program": "dft", "energy_above_hull_meV_per_atom": 310, "magnetic_order": "none"}, "notes_on_the_results": {"notes": ["Electrons, whose edge lies at the zone-boundary point k = (0, 1, 0): 2.25 mₑ along c, 35.8 along b and 54 along a, with a harmonic mean of 6.11. Within the layers the mass runs from 2.25 mₑ along c to 54 along a, with a harmonic mean of 4.32, or 4.31 with the heavier counted as 50. Their density-of-states mass, with all bands and valleys, is 8.02 mₑ. At the edge's own wavevector, the next band lies 0.57 eV higher. Among the states within 0.1 eV of the edge, that vertical distance falls to about 0.25 eV."], "on_the_method": {"known_error": "We have no test on bands as narrow as its electrons', whose masses depend strongly on the functional, and whose real carriers often hop as small polarons, while in our tests the holes' masses of nine semiconductors were 13% off HSE06's."}}, "run_times": {"this_property": ["r²SCAN+rVV10 single point with band energies, 5 runs (42 atoms, 3×3×3 k-mesh): from 16 s (bands at 26 k-points) to 47 s (bands at 320 k-points) on 16 vCPUs (AMD EPYC), summing to 2.5 min.", "BoltzTraP2, band interpolation and Boltzmann transport (42 atoms, 7 bands, 403 irreducible k-points): 4 s on 4 vCPUs (AMD EPYC).", "Together these used 41 vCPU-minutes."]}}